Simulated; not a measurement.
{"formula": "K5NaCl6", "space_group": "C2/m", "property": "relaxed structure and formation energy", "method": {"name": "r²SCAN+rVV10", "program": "dft"}, "notes": ["A learned potential took the relaxation's first steps, and DFT finished it. No distortion of lower symmetry was looked for, except any that an order of spins or orbitals brings, so the crystal may be unstable against one.", "The hull is built from a list of measured and predicted phases of these elements, in the same method. Most of those were relaxed by a learned potential and then loosely by DFT, which in a few left the potential's cell as it was.", "A label such as K1 counts that element's sites, in the structure's order.", "The formation energy is relative to bcc K, bcc Na and Cl₂ molecules.", "Our list of phases has no other structure of this formula, so none was compared.", "The gap of a halide in r²SCAN+rVV10 is typically 25 to 35% too narrow, by our tests."], "values": {"formation_energy_eV_per_atom": -2.251, "energy_above_hull_meV_per_atom": 14, "cohesive_energy_eV_per_atom": 3.39, "band_gap_eV": 5.76, "gap_is_direct": true, "least_direct_gap_eV": 5.76, "density_g_per_cm3": 2.07, "volume_Å3_per_atom": 28.82, "magnetic_order": "none", "dimensions_of_bonding": 3, "is_polar": false, "nearest_neighbours_Å": {"Na–Cl": 2.92, "K–Cl": 3.06}, "neighbours": {"K1": "6 Cl (4 at 3.06 and 2 at 3.22 Å) [KCl₆ octahedron, angles 85 to 95°]", "K2": "6 Cl (2 at 3.06, 2 at 3.08 and 2 at 3.18 Å) [KCl₆ octahedron, angles 84 to 93°]", "K3": "6 Cl at 3.08 Å [KCl₆ octahedron, angles 84 to 93°]", "Na": "6 Cl at 2.92 Å [NaCl₆ octahedron]", "Cl1": "1 Na at 2.92 Å and 5 K (4 at 3.08 and 1 at 3.22 Å)", "Cl2": "1 Na at 2.92 Å and 5 K (2 at 3.06, 2 at 3.08 and 1 at 3.18 Å)"}, "lowest_mixture_of_other_formulas": [{"formula": "KCl", "space_group": "Fm-3m", "share_of_atoms": 0.833, "formation_energy_eV_per_atom": -2.288, "structure_is_from": "the Materials Project"}, {"formula": "NaCl", "space_group": "Fm-3m", "share_of_atoms": 0.167, "formation_energy_eV_per_atom": -2.147, "structure_is_from": "the Materials Project"}], "energy_above_that_mixture_meV_per_atom": 14}, "structure": {"cell": {"a": 7.516, "b": 13.01, "c": 7.505, "beta": 109.55}, "sites": [["K", "2a", 0, 0, 0], ["K", "4g", 0, 0.3302, 0], ["K", "4h", 0, 0.166, 0.5], ["Na", "2d", 0, 0.5, 0.5], ["Cl", "4i", 0.2644, 0, 0.7402], ["Cl", "8j", 0.2383, 0.3415, 0.7399]], "relaxed_in": "r²SCAN+rVV10", "before_relaxation": {"source": "a calculated one from the Alexandria database", "space_group": "C2/m", "cell": {"a": 7.679, "b": 13.303, "c": 7.673, "beta": 109.56}, "sites": [["K", "2a", 0, 0, 0], ["K", "4g", 0, 0.3316, 0], ["K", "4h", 0, 0.1668, 0.5], ["Na", "2d", 0, 0.5, 0.5], ["Cl", "4i", 0.2636, 0, 0.7385], ["Cl", "8j", 0.2398, 0.341, 0.742]]}}, "notes_on_the_results": {"notes": ["The relaxed crystal is itself among the listed phases, one from Alexandria.", "No moments survive from a start with parallel spins.", "The band gap is direct, at Γ."], "on_the_method": {"known_error": "On compounds with a large volume per atom in our tests, it missed measured formation enthalpies by 0.06 eV per atom and volumes by 1.7% on average. Its competing phases and elements may have used any of our builds. Put on one zero, their energies agreed within 0.13 meV per atom in nine of ten, but about one magnetic run in fifty ended in another state."}}, "run_times": {"relaxation_and_ground_state": ["The learned potential PET-MAD, first guess at the structure, which DFT may not use (12 atoms): 13 s on 4 vCPUs (AMD EPYC).", "r²SCAN+rVV10 single point (12 atoms, 3×3×3 k-mesh, spin-polarised): 10 s on 4 vCPUs (AMD EPYC).", "r²SCAN+rVV10 single point (12 atoms, 5×5×5 k-mesh): 5 s on 16 vCPUs (AMD EPYC).", "r²SCAN+rVV10 relaxation (12 atoms, 3×3×3 k-mesh, 4 steps): 3 s on 16 vCPUs (AMD EPYC).", "r²SCAN+rVV10 single point with band energies (12 atoms, 3×3×3 k-mesh, bands at 76 k-points): 6 s on 16 vCPUs (AMD EPYC).", "r²SCAN+rVV10 single point with band energies (12 atoms, 3×3×3 k-mesh, bands at 5 k-points): 7 s on 4 vCPUs (AMD EPYC).", "Together these used 5.7 vCPU-minutes."]}}